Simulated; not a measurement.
{"formula": "Th3As2N2", "space_group": "C2/m", "property": "effective masses", "method": {"name": "r²SCAN without spin–orbit coupling or phonons, as the bare bands' conductivity masses, averaged over each edge's carriers at 300 K", "program": "The DFT code and BoltzTraP2 26.3.1", "known_error": "We have no test on the bands of thorium, whose masses depend strongly on the functional."}, "notes": ["A carrier's mass is the harmonic mean over directions.", "The distance to the next band is the least at one k-point, among the states within 0.1 eV of the edge.", "In reality an actinide's 5f bands are much changed by spin–orbit coupling and by correlation, which are left out, so the figures for any edge that is made of them are only a rough guide.", "Coordinates of k are in the reciprocal axes of the conventional cell."], "structure": {"cell": {"a": 12.738, "b": 4.053, "c": 7.254, "beta": 122.36}, "sites": [["Th", "2a", 0, 0, 0], ["Th", "4i", 0.1921, 0, 0.746], ["As", "4i", 0.431, 0, 0.6554], ["N", "4i", 0.2048, 0, 0.0841]], "relaxed_in": "r²SCAN", "starting_structure": "a calculated one from the Alexandria database"}, "values": {"electron_mass_mₑ": 0.36, "electron_masses_by_direction_mₑ": {"along b": 0.21, "along c": 0.32, "normal to the bc plane": 2.3}, "electron_density_of_states_mass_mₑ": 0.51, "effective_density_of_conduction_states_at_300_K_per_cm3": 9.2e+18, "conduction_bottom_at": "zone-boundary point k = (1, 0, 0)", "distance_to_the_next_conduction_band_eV": 1.08, "hole_mass_mₑ": 0.55, "hole_masses_by_direction_mₑ": {"at 8° from c": 0.33, "along b": 0.66, "at 8° from the normal to the bc plane": 1.1}, "hole_density_of_states_mass_mₑ": 1.0, "effective_density_of_valence_states_at_300_K_per_cm3": 2.5e+19, "valence_top_at": "near k = (0, 0.14, 0)", "distance_to_the_next_valence_band_eV": 0.15}, "ground_state": {"method": "r²SCAN", "program": "dft", "energy_above_hull_meV_per_atom": 0, "magnetic_order": "none"}, "notes_on_the_results": {"notes": ["The remaining notes are on the crystal's structure and ground state.", "At its size, the gap in r²SCAN is typically 20 to 40% too narrow, by our tests, and can be under half the real one."]}, "run_times": {"this_property": ["r²SCAN single point with band energies, 2 runs (7 atoms, 144 k-points): 18 s (bands at 94 k-points) and 19 s (bands at 1 k-point) on 4 vCPUs (Intel Xeon).", "r²SCAN single point with band energies, 4 runs (7 atoms, 144 k-points): from 7 s (bands at 288 k-points) to 13 s (bands at 320 k-points) on 16 vCPUs, summing to 35 s.", "BoltzTraP2, band interpolation and Boltzmann transport (7 atoms, 3 bands, 591 irreducible k-points): 5 s on 4 vCPUs (AMD EPYC).", "Together these used 12 vCPU-minutes."]}}